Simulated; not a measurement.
{"series": "the As vacancy in a stack of In₀.₅Ga₀.₅As on InP(001), by its depth at interface 1, the (001) interface of In₀.₅Ga₀.₅As under InP", "what_changes": "its depth, and with it the local bonds and strain, and the potential of any built-in field, which in a glass is an accident of this small cell", "about": "These values are gathered from the members' own records, and the series may have further members that aren't given here. A pair of members is compared in the methods that have both. The methods disagree on it if two put it in opposite orders, each by more than any stated margin, and it's otherwise too close to tell if one is within that margin. Signs are counted likewise. A percentage is null where the mean size is within the margin. Agreement between methods doesn't show that they're right.", "quantities": [{"quantity": "the level +3/+2, in eV over the valence edge of In₀.₅Ga₀.₅As", "methods_and_checks": ["Plane-wave PAW DFT, with waves that fade out about a cutoff of 510 eV and end at 561, the one k-point (¼, ¼, ¼) and 0.01 eV of Gaussian smearing. The meta-GGA r²SCAN and the screened hybrid HSE06 each relaxed all the atoms, at a fixed lattice. Each cell is a periodic stack of 200 to 350 atoms or so, and a charge's images are corrected for in a model of layered dielectrics. Each charge has the lowest form that a search found near that site with the charge kept at the defect. Where a level lies outside the stack's gap, one of its charges is only metastable, and may lie several eV over a form that gives its carrier to the bands. A layer's band edges are calculated apart, in the same functional on a k-mesh, and lined up by the potential at its inner atoms. They are the bulk material's, and lack a thin layer's confinement, though a monolayer's are those of the lone sheet. A crystal's have r²SCAN's shift from spin–orbit coupling, which nothing else has, and a glass's lie in the tails of its bands. Against 10 measured levels of dangling bonds at Si and SiC under SiO₂, HSE06 was 0.58 eV off on average (28% of the gap). That failed our check, as it did no better between like cases than predicting no change. On Si its +1/0 levels were on average 0.31 eV too low (28%), and its 0/−1 levels 0.13 eV too high (12%). On SiC those of a C adatom over a second-layer C, which may not be the measured centre, were 2.01 eV too high (62%). Against 46 measured levels of main-group defects in bulk crystals, placed in the middle of such stacks' channels, HSE06 gave a value for 43, and was 0.13 eV off on average (7% of the gap). That missed our marks, but beat predicting no change between like cases. Against 24 measured levels of transition metals placed likewise, HSE06 was 0.18 eV off on average (13% of the gap). That passed our check. Against 7 measured valence offsets of heterojunctions, HSE06 was 0.12 eV off on average (23% of their size). That missed our marks, but beat predicting no change between like cases. HSE06's isotropic hyperfine couplings were a median of 22% from 9 measured ones. That missed our marks, but beat predicting no change between like cases."], "members": [{"member": "9.6 Å into the In₀.₅Ga₀.₅As from interface 2, the (001) interface of InP under In₀.₅Ga₀.₅As (at As56, which was bonded to two Ga and two In)", "note": "In HSE06 these two charges are never the lowest together. In HSE06's charge −3 a neighbouring In has moved into the vacant site and left its own, which makes another defect. So a level between such a charge and another joins two different defects. A cell of twice the area moves HSE06's energy of charge −1 by +0.27 eV and −3 by +0.21 eV, so the values aren't converged to better than that.", "HSE06": 0.02, "HISS": 0.2, "TASK": -0.26}, {"member": "6.6 Å into the In₀.₅Ga₀.₅As from interface 1, the (001) interface of In₀.₅Ga₀.₅As under InP (at As68, which was bonded to two Ga and two In)", "note": "In HSE06 these two charges are never the lowest together. In HSE06's charge −3 a neighbouring In has moved into the vacant site and left its own, which makes another defect. So a level between such a charge and another joins two different defects. A cell of twice the area moves HSE06's energy of charge −1 by +0.27 eV and −3 by +0.20 eV, so the values aren't converged to better than that.", "HSE06": 0.03, "HISS": 0.21, "TASK": -0.24}, {"member": "3.7 Å into the In₀.₅Ga₀.₅As from interface 1, the (001) interface of In₀.₅Ga₀.₅As under InP (at As88, which was bonded to two Ga and two In)", "note": "In HSE06 these two charges are never the lowest together. In HSE06's charge −3 a neighbouring In has moved into the vacant site and left its own, which makes another defect. So a level between such a charge and another joins two different defects. A cell of twice the area moves HSE06's energy of charge −1 by +0.27 eV and −3 by +0.20 eV, so the values aren't converged to better than that.", "HSE06": 0.05, "HISS": 0.23, "TASK": -0.22}, {"member": "0.8 Å into the In₀.₅Ga₀.₅As from interface 1, the (001) interface of In₀.₅Ga₀.₅As under InP (at As100, which was bonded to three In and one Ga)", "note": "In HSE06 these two charges are never the lowest together. A cell of twice the area moves HSE06's energy of charge −2 by +0.18 eV and −3 by +0.24 eV, so the values aren't converged to better than that.", "HSE06": -0.04, "HISS": 0.13, "TASK": -0.29, "r²SCAN": -0.31}], "agreement": {"margin": 0.05, "HISS against HSE06": {"on_each_member's_sign": {"agree": 0, "disagree": 0, "too_close_to_tell": 4}, "on_each_pair's_order": {"agree": 3, "disagree": 0, "too_close_to_tell": 3}, "mean_difference": 0.177, "mean_absolute_difference_as_percent_of_the_mean_size": null, "mean_absolute_difference_in_changes_between_members_as_percent_of_their_mean_size": null}, "TASK against HSE06": {"on_each_member's_sign": {"agree": 0, "disagree": 0, "too_close_to_tell": 4}, "on_each_pair's_order": {"agree": 1, "disagree": 0, "too_close_to_tell": 5}, "mean_difference": -0.268, "mean_absolute_difference_as_percent_of_the_mean_size": null, "mean_absolute_difference_in_changes_between_members_as_percent_of_their_mean_size": null}}}, {"quantity": "the level +3/+1, in eV over the valence edge of In₀.₅Ga₀.₅As", "methods_and_checks": ["Plane-wave PAW DFT, with waves that fade out about a cutoff of 510 eV and end at 561, the one k-point (¼, ¼, ¼) and 0.01 eV of Gaussian smearing. The meta-GGA r²SCAN and the screened hybrid HSE06 each relaxed all the atoms, at a fixed lattice. Each cell is a periodic stack of 200 to 350 atoms or so, and a charge's images are corrected for in a model of layered dielectrics. Each charge has the lowest form that a search found near that site with the charge kept at the defect. Where a level lies outside the stack's gap, one of its charges is only metastable, and may lie several eV over a form that gives its carrier to the bands. A layer's band edges are calculated apart, in the same functional on a k-mesh, and lined up by the potential at its inner atoms. They are the bulk material's, and lack a thin layer's confinement, though a monolayer's are those of the lone sheet. A crystal's have r²SCAN's shift from spin–orbit coupling, which nothing else has, and a glass's lie in the tails of its bands. Against 10 measured levels of dangling bonds at Si and SiC under SiO₂, HSE06 was 0.58 eV off on average (28% of the gap). That failed our check, as it did no better between like cases than predicting no change. On Si its +1/0 levels were on average 0.31 eV too low (28%), and its 0/−1 levels 0.13 eV too high (12%). On SiC those of a C adatom over a second-layer C, which may not be the measured centre, were 2.01 eV too high (62%). Against 46 measured levels of main-group defects in bulk crystals, placed in the middle of such stacks' channels, HSE06 gave a value for 43, and was 0.13 eV off on average (7% of the gap). That missed our marks, but beat predicting no change between like cases. Against 24 measured levels of transition metals placed likewise, HSE06 was 0.18 eV off on average (13% of the gap). That passed our check. Against 7 measured valence offsets of heterojunctions, HSE06 was 0.12 eV off on average (23% of their size). That missed our marks, but beat predicting no change between like cases. HSE06's isotropic hyperfine couplings were a median of 22% from 9 measured ones. That missed our marks, but beat predicting no change between like cases."], "members": [{"member": "9.6 Å into the In₀.₅Ga₀.₅As from interface 2, the (001) interface of InP under In₀.₅Ga₀.₅As (at As56, which was bonded to two Ga and two In)", "note": "In HSE06's charge −3 a neighbouring In has moved into the vacant site and left its own, which makes another defect. So a level between such a charge and another joins two different defects. A cell of twice the area moves HSE06's energy of charge −1 by +0.27 eV and −3 by +0.21 eV, so the values aren't converged to better than that.", "HSE06": -0.26, "HISS": -0.09, "TASK": -0.52, "r²SCAN": -0.5}, {"member": "6.6 Å into the In₀.₅Ga₀.₅As from interface 1, the (001) interface of In₀.₅Ga₀.₅As under InP (at As68, which was bonded to two Ga and two In)", "note": "In HSE06's charge −3 a neighbouring In has moved into the vacant site and left its own, which makes another defect. So a level between such a charge and another joins two different defects. A cell of twice the area moves HSE06's energy of charge −1 by +0.27 eV and −3 by +0.20 eV, so the values aren't converged to better than that.", "HSE06": -0.26, "HISS": -0.08, "TASK": -0.51, "r²SCAN": -0.5}, {"member": "3.7 Å into the In₀.₅Ga₀.₅As from interface 1, the (001) interface of In₀.₅Ga₀.₅As under InP (at As88, which was bonded to two Ga and two In)", "note": "In HSE06's charge −3 a neighbouring In has moved into the vacant site and left its own, which makes another defect. So a level between such a charge and another joins two different defects. A cell of twice the area moves HSE06's energy of charge −1 by +0.27 eV and −3 by +0.20 eV, so the values aren't converged to better than that.", "HSE06": -0.24, "HISS": -0.06, "TASK": -0.49, "r²SCAN": -0.48}, {"member": "0.8 Å into the In₀.₅Ga₀.₅As from interface 1, the (001) interface of In₀.₅Ga₀.₅As under InP (at As100, which was bonded to three In and one Ga)", "note": "A cell of twice the area moves HSE06's energy of charge −2 by +0.18 eV and −3 by +0.24 eV, so the values aren't converged to better than that.", "HSE06": -0.27, "HISS": -0.07, "TASK": -0.51, "r²SCAN": -0.52}], "agreement": {"margin": 0.05, "HISS against HSE06": {"on_each_member's_sign": {"agree": 4, "disagree": 0}, "on_each_pair's_order": {"agree": 0, "disagree": 0, "too_close_to_tell": 6}, "mean_difference": 0.182, "mean_absolute_difference_as_percent_of_the_mean_size": 70.9, "mean_absolute_difference_in_changes_between_members_as_percent_of_their_mean_size": null}, "TASK against HSE06": {"on_each_member's_sign": {"agree": 4, "disagree": 0}, "on_each_pair's_order": {"agree": 0, "disagree": 0, "too_close_to_tell": 6}, "mean_difference": -0.25, "mean_absolute_difference_as_percent_of_the_mean_size": 97.1, "mean_absolute_difference_in_changes_between_members_as_percent_of_their_mean_size": null}, "r²SCAN against HSE06": {"on_each_member's_sign": {"agree": 4, "disagree": 0}, "on_each_pair's_order": {"agree": 0, "disagree": 0, "too_close_to_tell": 6}, "mean_difference": -0.242, "mean_absolute_difference_as_percent_of_the_mean_size": 94.2, "mean_absolute_difference_in_changes_between_members_as_percent_of_their_mean_size": null}}}, {"quantity": "the level +2/+1, in eV over the valence edge of In₀.₅Ga₀.₅As", "methods_and_checks": ["Plane-wave PAW DFT, with waves that fade out about a cutoff of 510 eV and end at 561, the one k-point (¼, ¼, ¼) and 0.01 eV of Gaussian smearing. The meta-GGA r²SCAN and the screened hybrid HSE06 each relaxed all the atoms, at a fixed lattice. Each cell is a periodic stack of 200 to 350 atoms or so, and a charge's images are corrected for in a model of layered dielectrics. Each charge has the lowest form that a search found near that site with the charge kept at the defect. Where a level lies outside the stack's gap, one of its charges is only metastable, and may lie several eV over a form that gives its carrier to the bands. A layer's band edges are calculated apart, in the same functional on a k-mesh, and lined up by the potential at its inner atoms. They are the bulk material's, and lack a thin layer's confinement, though a monolayer's are those of the lone sheet. A crystal's have r²SCAN's shift from spin–orbit coupling, which nothing else has, and a glass's lie in the tails of its bands. Against 10 measured levels of dangling bonds at Si and SiC under SiO₂, HSE06 was 0.58 eV off on average (28% of the gap). That failed our check, as it did no better between like cases than predicting no change. On Si its +1/0 levels were on average 0.31 eV too low (28%), and its 0/−1 levels 0.13 eV too high (12%). On SiC those of a C adatom over a second-layer C, which may not be the measured centre, were 2.01 eV too high (62%). Against 46 measured levels of main-group defects in bulk crystals, placed in the middle of such stacks' channels, HSE06 gave a value for 43, and was 0.13 eV off on average (7% of the gap). That missed our marks, but beat predicting no change between like cases. Against 24 measured levels of transition metals placed likewise, HSE06 was 0.18 eV off on average (13% of the gap). That passed our check. Against 7 measured valence offsets of heterojunctions, HSE06 was 0.12 eV off on average (23% of their size). That missed our marks, but beat predicting no change between like cases. HSE06's isotropic hyperfine couplings were a median of 22% from 9 measured ones. That missed our marks, but beat predicting no change between like cases."], "members": [{"member": "9.6 Å into the In₀.₅Ga₀.₅As from interface 2, the (001) interface of InP under In₀.₅Ga₀.₅As (at As56, which was bonded to two Ga and two In)", "note": "In HSE06 these two charges are never the lowest together. In HSE06's charge −3 a neighbouring In has moved into the vacant site and left its own, which makes another defect. So a level between such a charge and another joins two different defects. A cell of twice the area moves HSE06's energy of charge −1 by +0.27 eV and −3 by +0.21 eV, so the values aren't converged to better than that.", "HSE06": -0.55, "HISS": -0.37, "TASK": -0.78}, {"member": "6.6 Å into the In₀.₅Ga₀.₅As from interface 1, the (001) interface of In₀.₅Ga₀.₅As under InP (at As68, which was bonded to two Ga and two In)", "note": "In HSE06 these two charges are never the lowest together. In HSE06's charge −3 a neighbouring In has moved into the vacant site and left its own, which makes another defect. So a level between such a charge and another joins two different defects. A cell of twice the area moves HSE06's energy of charge −1 by +0.27 eV and −3 by +0.20 eV, so the values aren't converged to better than that.", "HSE06": -0.55, "HISS": -0.36, "TASK": -0.77}, {"member": "3.7 Å into the In₀.₅Ga₀.₅As from interface 1, the (001) interface of In₀.₅Ga₀.₅As under InP (at As88, which was bonded to two Ga and two In)", "note": "In HSE06 these two charges are never the lowest together. In HSE06's charge −3 a neighbouring In has moved into the vacant site and left its own, which makes another defect. So a level between such a charge and another joins two different defects. A cell of twice the area moves HSE06's energy of charge −1 by +0.27 eV and −3 by +0.20 eV, so the values aren't converged to better than that.", "HSE06": -0.54, "HISS": -0.35, "TASK": -0.76}, {"member": "0.8 Å into the In₀.₅Ga₀.₅As from interface 1, the (001) interface of In₀.₅Ga₀.₅As under InP (at As100, which was bonded to three In and one Ga)", "note": "In HSE06 these two charges are never the lowest together. A cell of twice the area moves HSE06's energy of charge −2 by +0.18 eV and −3 by +0.24 eV, so the values aren't converged to better than that.", "HSE06": -0.5, "HISS": -0.27, "TASK": -0.73, "r²SCAN": -0.73}], "agreement": {"margin": 0.05, "HISS against HSE06": {"on_each_member's_sign": {"agree": 4, "disagree": 0}, "on_each_pair's_order": {"agree": 0, "disagree": 0, "too_close_to_tell": 6}, "mean_difference": 0.198, "mean_absolute_difference_as_percent_of_the_mean_size": 36.9, "mean_absolute_difference_in_changes_between_members_as_percent_of_their_mean_size": null}, "TASK against HSE06": {"on_each_member's_sign": {"agree": 4, "disagree": 0}, "on_each_pair's_order": {"agree": 0, "disagree": 0, "too_close_to_tell": 6}, "mean_difference": -0.225, "mean_absolute_difference_as_percent_of_the_mean_size": 42.1, "mean_absolute_difference_in_changes_between_members_as_percent_of_their_mean_size": null}}}, {"quantity": "the level +1/0, in eV over the valence edge of In₀.₅Ga₀.₅As", "methods_and_checks": ["Plane-wave PAW DFT, with waves that fade out about a cutoff of 510 eV and end at 561, the one k-point (¼, ¼, ¼) and 0.01 eV of Gaussian smearing. The meta-GGA r²SCAN and the screened hybrid HSE06 each relaxed all the atoms, at a fixed lattice. Each cell is a periodic stack of 200 to 350 atoms or so, and a charge's images are corrected for in a model of layered dielectrics. Each charge has the lowest form that a search found near that site with the charge kept at the defect. Where a level lies outside the stack's gap, one of its charges is only metastable, and may lie several eV over a form that gives its carrier to the bands. A layer's band edges are calculated apart, in the same functional on a k-mesh, and lined up by the potential at its inner atoms. They are the bulk material's, and lack a thin layer's confinement, though a monolayer's are those of the lone sheet. A crystal's have r²SCAN's shift from spin–orbit coupling, which nothing else has, and a glass's lie in the tails of its bands. Against 10 measured levels of dangling bonds at Si and SiC under SiO₂, HSE06 was 0.58 eV off on average (28% of the gap). That failed our check, as it did no better between like cases than predicting no change. On Si its +1/0 levels were on average 0.31 eV too low (28%), and its 0/−1 levels 0.13 eV too high (12%). On SiC those of a C adatom over a second-layer C, which may not be the measured centre, were 2.01 eV too high (62%). Against 46 measured levels of main-group defects in bulk crystals, placed in the middle of such stacks' channels, HSE06 gave a value for 43, and was 0.13 eV off on average (7% of the gap). That missed our marks, but beat predicting no change between like cases. Against 24 measured levels of transition metals placed likewise, HSE06 was 0.18 eV off on average (13% of the gap). That passed our check. Against 7 measured valence offsets of heterojunctions, HSE06 was 0.12 eV off on average (23% of their size). That missed our marks, but beat predicting no change between like cases. HSE06's isotropic hyperfine couplings were a median of 22% from 9 measured ones. That missed our marks, but beat predicting no change between like cases."], "members": [{"member": "9.6 Å into the In₀.₅Ga₀.₅As from interface 2, the (001) interface of InP under In₀.₅Ga₀.₅As (at As56, which was bonded to two Ga and two In)", "note": "In HSE06 these two charges are never the lowest together. In HSE06's charge −3 a neighbouring In has moved into the vacant site and left its own, which makes another defect. So a level between such a charge and another joins two different defects. A cell of twice the area moves HSE06's energy of charge −1 by +0.27 eV and −3 by +0.21 eV, so the values aren't converged to better than that.", "HSE06": 0.78, "HISS": 0.99, "TASK": 0.69, "r²SCAN": 0.51}, {"member": "6.6 Å into the In₀.₅Ga₀.₅As from interface 1, the (001) interface of In₀.₅Ga₀.₅As under InP (at As68, which was bonded to two Ga and two In)", "note": "In HSE06 these two charges are never the lowest together. In HSE06's charge −3 a neighbouring In has moved into the vacant site and left its own, which makes another defect. So a level between such a charge and another joins two different defects. A cell of twice the area moves HSE06's energy of charge −1 by +0.27 eV and −3 by +0.20 eV, so the values aren't converged to better than that.", "HSE06": 0.78, "HISS": 0.99, "TASK": 0.68, "r²SCAN": 0.52}, {"member": "3.7 Å into the In₀.₅Ga₀.₅As from interface 1, the (001) interface of In₀.₅Ga₀.₅As under InP (at As88, which was bonded to two Ga and two In)", "note": "In HSE06 these two charges are never the lowest together. In HSE06's charge −3 a neighbouring In has moved into the vacant site and left its own, which makes another defect. So a level between such a charge and another joins two different defects. A cell of twice the area moves HSE06's energy of charge −1 by +0.27 eV and −3 by +0.20 eV, so the values aren't converged to better than that.", "HSE06": 0.79, "HISS": 1.0, "TASK": 0.69, "r²SCAN": 0.52}, {"member": "0.8 Å into the In₀.₅Ga₀.₅As from interface 1, the (001) interface of In₀.₅Ga₀.₅As under InP (at As100, which was bonded to three In and one Ga)", "note": "In HSE06 these two charges are never the lowest together. A cell of twice the area moves HSE06's energy of charge −2 by +0.18 eV and −3 by +0.24 eV, so the values aren't converged to better than that.", "HSE06": 0.69, "HISS": 0.86, "TASK": 0.52, "r²SCAN": 0.45}], "agreement": {"margin": 0.05, "HISS against HSE06": {"on_each_member's_sign": {"agree": 4, "disagree": 0}, "on_each_pair's_order": {"agree": 3, "disagree": 0, "too_close_to_tell": 3}, "mean_difference": 0.2, "mean_absolute_difference_as_percent_of_the_mean_size": 26.3, "mean_absolute_difference_in_changes_between_members_as_percent_of_their_mean_size": 40.0}, "TASK against HSE06": {"on_each_member's_sign": {"agree": 4, "disagree": 0}, "on_each_pair's_order": {"agree": 3, "disagree": 0, "too_close_to_tell": 3}, "mean_difference": -0.115, "mean_absolute_difference_as_percent_of_the_mean_size": 15.1, "mean_absolute_difference_in_changes_between_members_as_percent_of_their_mean_size": 80.0}, "r²SCAN against HSE06": {"on_each_member's_sign": {"agree": 4, "disagree": 0}, "on_each_pair's_order": {"agree": 3, "disagree": 0, "too_close_to_tell": 3}, "mean_difference": -0.26, "mean_absolute_difference_as_percent_of_the_mean_size": 34.2, "mean_absolute_difference_in_changes_between_members_as_percent_of_their_mean_size": 33.3}}}, {"quantity": "the level +1/−1, in eV over the valence edge of In₀.₅Ga₀.₅As", "methods_and_checks": ["Plane-wave PAW DFT, with waves that fade out about a cutoff of 510 eV and end at 561, the one k-point (¼, ¼, ¼) and 0.01 eV of Gaussian smearing. The meta-GGA r²SCAN and the screened hybrid HSE06 each relaxed all the atoms, at a fixed lattice. Each cell is a periodic stack of 200 to 350 atoms or so, and a charge's images are corrected for in a model of layered dielectrics. Each charge has the lowest form that a search found near that site with the charge kept at the defect. Where a level lies outside the stack's gap, one of its charges is only metastable, and may lie several eV over a form that gives its carrier to the bands. A layer's band edges are calculated apart, in the same functional on a k-mesh, and lined up by the potential at its inner atoms. They are the bulk material's, and lack a thin layer's confinement, though a monolayer's are those of the lone sheet. A crystal's have r²SCAN's shift from spin–orbit coupling, which nothing else has, and a glass's lie in the tails of its bands. Against 10 measured levels of dangling bonds at Si and SiC under SiO₂, HSE06 was 0.58 eV off on average (28% of the gap). That failed our check, as it did no better between like cases than predicting no change. On Si its +1/0 levels were on average 0.31 eV too low (28%), and its 0/−1 levels 0.13 eV too high (12%). On SiC those of a C adatom over a second-layer C, which may not be the measured centre, were 2.01 eV too high (62%). Against 46 measured levels of main-group defects in bulk crystals, placed in the middle of such stacks' channels, HSE06 gave a value for 43, and was 0.13 eV off on average (7% of the gap). That missed our marks, but beat predicting no change between like cases. Against 24 measured levels of transition metals placed likewise, HSE06 was 0.18 eV off on average (13% of the gap). That passed our check. Against 7 measured valence offsets of heterojunctions, HSE06 was 0.12 eV off on average (23% of their size). That missed our marks, but beat predicting no change between like cases. HSE06's isotropic hyperfine couplings were a median of 22% from 9 measured ones. That missed our marks, but beat predicting no change between like cases."], "members": [{"member": "9.6 Å into the In₀.₅Ga₀.₅As from interface 2, the (001) interface of InP under In₀.₅Ga₀.₅As (at As56, which was bonded to two Ga and two In)", "note": "In HSE06's charge −3 a neighbouring In has moved into the vacant site and left its own, which makes another defect. So a level between such a charge and another joins two different defects. A cell of twice the area moves HSE06's energy of charge −1 by +0.27 eV and −3 by +0.21 eV, so the values aren't converged to better than that.", "HSE06": 0.73, "HISS": 0.97, "TASK": 0.68, "r²SCAN": 0.49}, {"member": "6.6 Å into the In₀.₅Ga₀.₅As from interface 1, the (001) interface of In₀.₅Ga₀.₅As under InP (at As68, which was bonded to two Ga and two In)", "note": "In HSE06's charge −3 a neighbouring In has moved into the vacant site and left its own, which makes another defect. So a level between such a charge and another joins two different defects. A cell of twice the area moves HSE06's energy of charge −1 by +0.27 eV and −3 by +0.20 eV, so the values aren't converged to better than that.", "HSE06": 0.73, "HISS": 0.97, "TASK": 0.68, "r²SCAN": 0.49}, {"member": "3.7 Å into the In₀.₅Ga₀.₅As from interface 1, the (001) interface of In₀.₅Ga₀.₅As under InP (at As88, which was bonded to two Ga and two In)", "note": "In HSE06's charge −3 a neighbouring In has moved into the vacant site and left its own, which makes another defect. So a level between such a charge and another joins two different defects. A cell of twice the area moves HSE06's energy of charge −1 by +0.27 eV and −3 by +0.20 eV, so the values aren't converged to better than that.", "HSE06": 0.73, "HISS": 0.97, "TASK": 0.67, "r²SCAN": 0.48}, {"member": "0.8 Å into the In₀.₅Ga₀.₅As from interface 1, the (001) interface of In₀.₅Ga₀.₅As under InP (at As100, which was bonded to three In and one Ga)", "note": "A cell of twice the area moves HSE06's energy of charge −2 by +0.18 eV and −3 by +0.24 eV, so the values aren't converged to better than that.", "HSE06": 0.63, "HISS": 0.86, "TASK": 0.51, "r²SCAN": 0.39}], "agreement": {"margin": 0.05, "HISS against HSE06": {"on_each_member's_sign": {"agree": 4, "disagree": 0}, "on_each_pair's_order": {"agree": 3, "disagree": 0, "too_close_to_tell": 3}, "mean_difference": 0.237, "mean_absolute_difference_as_percent_of_the_mean_size": 33.7, "mean_absolute_difference_in_changes_between_members_as_percent_of_their_mean_size": null}, "TASK against HSE06": {"on_each_member's_sign": {"agree": 4, "disagree": 0}, "on_each_pair's_order": {"agree": 3, "disagree": 0, "too_close_to_tell": 3}, "mean_difference": -0.07, "mean_absolute_difference_as_percent_of_the_mean_size": 9.9, "mean_absolute_difference_in_changes_between_members_as_percent_of_their_mean_size": null}, "r²SCAN against HSE06": {"on_each_member's_sign": {"agree": 4, "disagree": 0}, "on_each_pair's_order": {"agree": 3, "disagree": 0, "too_close_to_tell": 3}, "mean_difference": -0.242, "mean_absolute_difference_as_percent_of_the_mean_size": 34.4, "mean_absolute_difference_in_changes_between_members_as_percent_of_their_mean_size": null}}}, {"quantity": "the level 0/−1, in eV over the valence edge of In₀.₅Ga₀.₅As", "methods_and_checks": ["Plane-wave PAW DFT, with waves that fade out about a cutoff of 510 eV and end at 561, the one k-point (¼, ¼, ¼) and 0.01 eV of Gaussian smearing. The meta-GGA r²SCAN and the screened hybrid HSE06 each relaxed all the atoms, at a fixed lattice. Each cell is a periodic stack of 200 to 350 atoms or so, and a charge's images are corrected for in a model of layered dielectrics. Each charge has the lowest form that a search found near that site with the charge kept at the defect. Where a level lies outside the stack's gap, one of its charges is only metastable, and may lie several eV over a form that gives its carrier to the bands. A layer's band edges are calculated apart, in the same functional on a k-mesh, and lined up by the potential at its inner atoms. They are the bulk material's, and lack a thin layer's confinement, though a monolayer's are those of the lone sheet. A crystal's have r²SCAN's shift from spin–orbit coupling, which nothing else has, and a glass's lie in the tails of its bands. Against 10 measured levels of dangling bonds at Si and SiC under SiO₂, HSE06 was 0.58 eV off on average (28% of the gap). That failed our check, as it did no better between like cases than predicting no change. On Si its +1/0 levels were on average 0.31 eV too low (28%), and its 0/−1 levels 0.13 eV too high (12%). On SiC those of a C adatom over a second-layer C, which may not be the measured centre, were 2.01 eV too high (62%). Against 46 measured levels of main-group defects in bulk crystals, placed in the middle of such stacks' channels, HSE06 gave a value for 43, and was 0.13 eV off on average (7% of the gap). That missed our marks, but beat predicting no change between like cases. Against 24 measured levels of transition metals placed likewise, HSE06 was 0.18 eV off on average (13% of the gap). That passed our check. Against 7 measured valence offsets of heterojunctions, HSE06 was 0.12 eV off on average (23% of their size). That missed our marks, but beat predicting no change between like cases. HSE06's isotropic hyperfine couplings were a median of 22% from 9 measured ones. That missed our marks, but beat predicting no change between like cases."], "members": [{"member": "9.6 Å into the In₀.₅Ga₀.₅As from interface 2, the (001) interface of InP under In₀.₅Ga₀.₅As (at As56, which was bonded to two Ga and two In)", "note": "In HSE06 these two charges are never the lowest together. In HSE06's charge −3 a neighbouring In has moved into the vacant site and left its own, which makes another defect. So a level between such a charge and another joins two different defects. A cell of twice the area moves HSE06's energy of charge −1 by +0.27 eV and −3 by +0.21 eV, so the values aren't converged to better than that.", "HSE06": 0.69, "HISS": 0.95, "TASK": 0.68, "r²SCAN": 0.46}, {"member": "6.6 Å into the In₀.₅Ga₀.₅As from interface 1, the (001) interface of In₀.₅Ga₀.₅As under InP (at As68, which was bonded to two Ga and two In)", "note": "In HSE06 these two charges are never the lowest together. In HSE06's charge −3 a neighbouring In has moved into the vacant site and left its own, which makes another defect. So a level between such a charge and another joins two different defects. A cell of twice the area moves HSE06's energy of charge −1 by +0.27 eV and −3 by +0.20 eV, so the values aren't converged to better than that.", "HSE06": 0.69, "HISS": 0.95, "TASK": 0.68, "r²SCAN": 0.46}, {"member": "3.7 Å into the In₀.₅Ga₀.₅As from interface 1, the (001) interface of In₀.₅Ga₀.₅As under InP (at As88, which was bonded to two Ga and two In)", "note": "In HSE06 these two charges are never the lowest together. In HSE06's charge −3 a neighbouring In has moved into the vacant site and left its own, which makes another defect. So a level between such a charge and another joins two different defects. A cell of twice the area moves HSE06's energy of charge −1 by +0.27 eV and −3 by +0.20 eV, so the values aren't converged to better than that.", "HSE06": 0.67, "HISS": 0.94, "TASK": 0.66, "r²SCAN": 0.44}, {"member": "0.8 Å into the In₀.₅Ga₀.₅As from interface 1, the (001) interface of In₀.₅Ga₀.₅As under InP (at As100, which was bonded to three In and one Ga)", "note": "In HSE06 these two charges are never the lowest together. A cell of twice the area moves HSE06's energy of charge −2 by +0.18 eV and −3 by +0.24 eV, so the values aren't converged to better than that.", "HSE06": 0.57, "HISS": 0.86, "TASK": 0.49, "r²SCAN": 0.34}], "agreement": {"margin": 0.05, "HISS against HSE06": {"on_each_member's_sign": {"agree": 4, "disagree": 0}, "on_each_pair's_order": {"agree": 3, "disagree": 0, "too_close_to_tell": 3}, "mean_difference": 0.27, "mean_absolute_difference_as_percent_of_the_mean_size": 41.2, "mean_absolute_difference_in_changes_between_members_as_percent_of_their_mean_size": 26.3}, "TASK against HSE06": {"on_each_member's_sign": {"agree": 4, "disagree": 0}, "on_each_pair's_order": {"agree": 3, "disagree": 0, "too_close_to_tell": 3}, "mean_difference": -0.0275, "mean_absolute_difference_as_percent_of_the_mean_size": 4.2, "mean_absolute_difference_in_changes_between_members_as_percent_of_their_mean_size": 55.3}, "r²SCAN against HSE06": {"on_each_member's_sign": {"agree": 4, "disagree": 0}, "on_each_pair's_order": {"agree": 3, "disagree": 0, "too_close_to_tell": 3}, "mean_difference": -0.23, "mean_absolute_difference_as_percent_of_the_mean_size": 35.1, "mean_absolute_difference_in_changes_between_members_as_percent_of_their_mean_size": 0.0}}}, {"quantity": "the level −1/−2, in eV over the valence edge of In₀.₅Ga₀.₅As", "methods_and_checks": ["Plane-wave PAW DFT, with waves that fade out about a cutoff of 510 eV and end at 561, the one k-point (¼, ¼, ¼) and 0.01 eV of Gaussian smearing. The meta-GGA r²SCAN and the screened hybrid HSE06 each relaxed all the atoms, at a fixed lattice. Each cell is a periodic stack of 200 to 350 atoms or so, and a charge's images are corrected for in a model of layered dielectrics. Each charge has the lowest form that a search found near that site with the charge kept at the defect. Where a level lies outside the stack's gap, one of its charges is only metastable, and may lie several eV over a form that gives its carrier to the bands. A layer's band edges are calculated apart, in the same functional on a k-mesh, and lined up by the potential at its inner atoms. They are the bulk material's, and lack a thin layer's confinement, though a monolayer's are those of the lone sheet. A crystal's have r²SCAN's shift from spin–orbit coupling, which nothing else has, and a glass's lie in the tails of its bands. Against 10 measured levels of dangling bonds at Si and SiC under SiO₂, HSE06 was 0.58 eV off on average (28% of the gap). That failed our check, as it did no better between like cases than predicting no change. On Si its +1/0 levels were on average 0.31 eV too low (28%), and its 0/−1 levels 0.13 eV too high (12%). On SiC those of a C adatom over a second-layer C, which may not be the measured centre, were 2.01 eV too high (62%). Against 46 measured levels of main-group defects in bulk crystals, placed in the middle of such stacks' channels, HSE06 gave a value for 43, and was 0.13 eV off on average (7% of the gap). That missed our marks, but beat predicting no change between like cases. Against 24 measured levels of transition metals placed likewise, HSE06 was 0.18 eV off on average (13% of the gap). That passed our check. Against 7 measured valence offsets of heterojunctions, HSE06 was 0.12 eV off on average (23% of their size). That missed our marks, but beat predicting no change between like cases. HSE06's isotropic hyperfine couplings were a median of 22% from 9 measured ones. That missed our marks, but beat predicting no change between like cases."], "members": [{"member": "9.6 Å into the In₀.₅Ga₀.₅As from interface 2, the (001) interface of InP under In₀.₅Ga₀.₅As (at As56, which was bonded to two Ga and two In)", "note": "In HSE06 these two charges are never the lowest together. In HSE06's charge −3 a neighbouring In has moved into the vacant site and left its own, which makes another defect. So a level between such a charge and another joins two different defects. A cell of twice the area moves HSE06's energy of charge −1 by +0.27 eV and −3 by +0.21 eV, so the values aren't converged to better than that.", "HSE06": 1.15, "HISS": 1.41, "TASK": 1.1, "r²SCAN": 0.86}, {"member": "6.6 Å into the In₀.₅Ga₀.₅As from interface 1, the (001) interface of In₀.₅Ga₀.₅As under InP (at As68, which was bonded to two Ga and two In)", "note": "In HSE06 these two charges are never the lowest together. In HSE06's charge −3 a neighbouring In has moved into the vacant site and left its own, which makes another defect. So a level between such a charge and another joins two different defects. A cell of twice the area moves HSE06's energy of charge −1 by +0.27 eV and −3 by +0.20 eV, so the values aren't converged to better than that.", "HSE06": 1.16, "HISS": 1.42, "TASK": 1.11, "r²SCAN": 0.87}, {"member": "3.7 Å into the In₀.₅Ga₀.₅As from interface 1, the (001) interface of In₀.₅Ga₀.₅As under InP (at As88, which was bonded to two Ga and two In)", "note": "In HSE06 these two charges are never the lowest together. In HSE06's charge −3 a neighbouring In has moved into the vacant site and left its own, which makes another defect. So a level between such a charge and another joins two different defects. A cell of twice the area moves HSE06's energy of charge −1 by +0.27 eV and −3 by +0.20 eV, so the values aren't converged to better than that.", "HSE06": 1.18, "HISS": 1.44, "TASK": 1.13, "r²SCAN": 0.88}, {"member": "0.8 Å into the In₀.₅Ga₀.₅As from interface 1, the (001) interface of In₀.₅Ga₀.₅As under InP (at As100, which was bonded to three In and one Ga)", "note": "A cell of twice the area moves HSE06's energy of charge −2 by +0.18 eV and −3 by +0.24 eV, so the values aren't converged to better than that.", "HSE06": 1.1, "HISS": 1.34, "TASK": 1.17, "r²SCAN": 0.83}], "agreement": {"margin": 0.05, "HISS against HSE06": {"on_each_member's_sign": {"agree": 4, "disagree": 0}, "on_each_pair's_order": {"agree": 2, "disagree": 0, "too_close_to_tell": 4}, "mean_difference": 0.255, "mean_absolute_difference_as_percent_of_the_mean_size": 22.2, "mean_absolute_difference_in_changes_between_members_as_percent_of_their_mean_size": null}, "TASK against HSE06": {"on_each_member's_sign": {"agree": 4, "disagree": 0}, "on_each_pair's_order": {"agree": 0, "disagree": 1, "too_close_to_tell": 5}, "mean_difference": -0.02, "mean_absolute_difference_as_percent_of_the_mean_size": 4.8, "mean_absolute_difference_in_changes_between_members_as_percent_of_their_mean_size": null}, "r²SCAN against HSE06": {"on_each_member's_sign": {"agree": 4, "disagree": 0}, "on_each_pair's_order": {"agree": 0, "disagree": 0, "too_close_to_tell": 6}, "mean_difference": -0.287, "mean_absolute_difference_as_percent_of_the_mean_size": 25.1, "mean_absolute_difference_in_changes_between_members_as_percent_of_their_mean_size": null}}}, {"quantity": "the level −1/−3, in eV over the valence edge of In₀.₅Ga₀.₅As", "methods_and_checks": ["Plane-wave PAW DFT, with waves that fade out about a cutoff of 510 eV and end at 561, the one k-point (¼, ¼, ¼) and 0.01 eV of Gaussian smearing. The meta-GGA r²SCAN and the screened hybrid HSE06 each relaxed all the atoms, at a fixed lattice. Each cell is a periodic stack of 200 to 350 atoms or so, and a charge's images are corrected for in a model of layered dielectrics. Each charge has the lowest form that a search found near that site with the charge kept at the defect. Where a level lies outside the stack's gap, one of its charges is only metastable, and may lie several eV over a form that gives its carrier to the bands. A layer's band edges are calculated apart, in the same functional on a k-mesh, and lined up by the potential at its inner atoms. They are the bulk material's, and lack a thin layer's confinement, though a monolayer's are those of the lone sheet. A crystal's have r²SCAN's shift from spin–orbit coupling, which nothing else has, and a glass's lie in the tails of its bands. Against 10 measured levels of dangling bonds at Si and SiC under SiO₂, HSE06 was 0.58 eV off on average (28% of the gap). That failed our check, as it did no better between like cases than predicting no change. On Si its +1/0 levels were on average 0.31 eV too low (28%), and its 0/−1 levels 0.13 eV too high (12%). On SiC those of a C adatom over a second-layer C, which may not be the measured centre, were 2.01 eV too high (62%). Against 46 measured levels of main-group defects in bulk crystals, placed in the middle of such stacks' channels, HSE06 gave a value for 43, and was 0.13 eV off on average (7% of the gap). That missed our marks, but beat predicting no change between like cases. Against 24 measured levels of transition metals placed likewise, HSE06 was 0.18 eV off on average (13% of the gap). That passed our check. Against 7 measured valence offsets of heterojunctions, HSE06 was 0.12 eV off on average (23% of their size). That missed our marks, but beat predicting no change between like cases. HSE06's isotropic hyperfine couplings were a median of 22% from 9 measured ones. That missed our marks, but beat predicting no change between like cases."], "members": [{"member": "9.6 Å into the In₀.₅Ga₀.₅As from interface 2, the (001) interface of InP under In₀.₅Ga₀.₅As (at As56, which was bonded to two Ga and two In)", "note": "In HSE06's charge −3 a neighbouring In has moved into the vacant site and left its own, which makes another defect. So a level between such a charge and another joins two different defects. A cell of twice the area moves HSE06's energy of charge −1 by +0.27 eV and −3 by +0.21 eV, so the values aren't converged to better than that.", "HSE06": 1.05, "HISS": 1.26, "TASK": 1.02, "r²SCAN": 0.79}, {"member": "6.6 Å into the In₀.₅Ga₀.₅As from interface 1, the (001) interface of In₀.₅Ga₀.₅As under InP (at As68, which was bonded to two Ga and two In)", "note": "In HSE06's charge −3 a neighbouring In has moved into the vacant site and left its own, which makes another defect. So a level between such a charge and another joins two different defects. A cell of twice the area moves HSE06's energy of charge −1 by +0.27 eV and −3 by +0.20 eV, so the values aren't converged to better than that.", "HSE06": 1.07, "HISS": 1.27, "TASK": 1.03, "r²SCAN": 0.81}, {"member": "3.7 Å into the In₀.₅Ga₀.₅As from interface 1, the (001) interface of In₀.₅Ga₀.₅As under InP (at As88, which was bonded to two Ga and two In)", "note": "In HSE06's charge −3 a neighbouring In has moved into the vacant site and left its own, which makes another defect. So a level between such a charge and another joins two different defects. A cell of twice the area moves HSE06's energy of charge −1 by +0.27 eV and −3 by +0.20 eV, so the values aren't converged to better than that.", "HSE06": 1.06, "HISS": 1.27, "TASK": 1.02, "r²SCAN": 0.8}], "agreement": {"margin": 0.05, "HISS against HSE06": {"on_each_member's_sign": {"agree": 3, "disagree": 0}, "on_each_pair's_order": {"agree": 0, "disagree": 0, "too_close_to_tell": 3}, "mean_difference": 0.207, "mean_absolute_difference_as_percent_of_the_mean_size": 19.5, "mean_absolute_difference_in_changes_between_members_as_percent_of_their_mean_size": null}, "TASK against HSE06": {"on_each_member's_sign": {"agree": 3, "disagree": 0}, "on_each_pair's_order": {"agree": 0, "disagree": 0, "too_close_to_tell": 3}, "mean_difference": -0.0367, "mean_absolute_difference_as_percent_of_the_mean_size": 3.5, "mean_absolute_difference_in_changes_between_members_as_percent_of_their_mean_size": null}, "r²SCAN against HSE06": {"on_each_member's_sign": {"agree": 3, "disagree": 0}, "on_each_pair's_order": {"agree": 0, "disagree": 0, "too_close_to_tell": 3}, "mean_difference": -0.26, "mean_absolute_difference_as_percent_of_the_mean_size": 24.5, "mean_absolute_difference_in_changes_between_members_as_percent_of_their_mean_size": null}}}, {"quantity": "the level −2/−3, in eV over the valence edge of In₀.₅Ga₀.₅As", "methods_and_checks": ["Plane-wave PAW DFT, with waves that fade out about a cutoff of 510 eV and end at 561, the one k-point (¼, ¼, ¼) and 0.01 eV of Gaussian smearing. The meta-GGA r²SCAN and the screened hybrid HSE06 each relaxed all the atoms, at a fixed lattice. Each cell is a periodic stack of 200 to 350 atoms or so, and a charge's images are corrected for in a model of layered dielectrics. Each charge has the lowest form that a search found near that site with the charge kept at the defect. Where a level lies outside the stack's gap, one of its charges is only metastable, and may lie several eV over a form that gives its carrier to the bands. A layer's band edges are calculated apart, in the same functional on a k-mesh, and lined up by the potential at its inner atoms. They are the bulk material's, and lack a thin layer's confinement, though a monolayer's are those of the lone sheet. A crystal's have r²SCAN's shift from spin–orbit coupling, which nothing else has, and a glass's lie in the tails of its bands. Against 10 measured levels of dangling bonds at Si and SiC under SiO₂, HSE06 was 0.58 eV off on average (28% of the gap). That failed our check, as it did no better between like cases than predicting no change. On Si its +1/0 levels were on average 0.31 eV too low (28%), and its 0/−1 levels 0.13 eV too high (12%). On SiC those of a C adatom over a second-layer C, which may not be the measured centre, were 2.01 eV too high (62%). Against 46 measured levels of main-group defects in bulk crystals, placed in the middle of such stacks' channels, HSE06 gave a value for 43, and was 0.13 eV off on average (7% of the gap). That missed our marks, but beat predicting no change between like cases. Against 24 measured levels of transition metals placed likewise, HSE06 was 0.18 eV off on average (13% of the gap). That passed our check. Against 7 measured valence offsets of heterojunctions, HSE06 was 0.12 eV off on average (23% of their size). That missed our marks, but beat predicting no change between like cases. HSE06's isotropic hyperfine couplings were a median of 22% from 9 measured ones. That missed our marks, but beat predicting no change between like cases."], "members": [{"member": "9.6 Å into the In₀.₅Ga₀.₅As from interface 2, the (001) interface of InP under In₀.₅Ga₀.₅As (at As56, which was bonded to two Ga and two In)", "note": "In HSE06 these two charges are never the lowest together. In HSE06's charge −3 a neighbouring In has moved into the vacant site and left its own, which makes another defect. So a level between such a charge and another joins two different defects. A cell of twice the area moves HSE06's energy of charge −1 by +0.27 eV and −3 by +0.21 eV, so the values aren't converged to better than that.", "HSE06": 0.96, "HISS": 1.12, "TASK": 0.94, "r²SCAN": 0.73}, {"member": "6.6 Å into the In₀.₅Ga₀.₅As from interface 1, the (001) interface of In₀.₅Ga₀.₅As under InP (at As68, which was bonded to two Ga and two In)", "note": "In HSE06 these two charges are never the lowest together. In HSE06's charge −3 a neighbouring In has moved into the vacant site and left its own, which makes another defect. So a level between such a charge and another joins two different defects. A cell of twice the area moves HSE06's energy of charge −1 by +0.27 eV and −3 by +0.20 eV, so the values aren't converged to better than that.", "HSE06": 0.97, "HISS": 1.13, "TASK": 0.94, "r²SCAN": 0.75}, {"member": "3.7 Å into the In₀.₅Ga₀.₅As from interface 1, the (001) interface of In₀.₅Ga₀.₅As under InP (at As88, which was bonded to two Ga and two In)", "note": "In HSE06 these two charges are never the lowest together. In HSE06's charge −3 a neighbouring In has moved into the vacant site and left its own, which makes another defect. So a level between such a charge and another joins two different defects. A cell of twice the area moves HSE06's energy of charge −1 by +0.27 eV and −3 by +0.20 eV, so the values aren't converged to better than that.", "HSE06": 0.94, "HISS": 1.1, "TASK": 0.9, "r²SCAN": 0.72}, {"member": "0.8 Å into the In₀.₅Ga₀.₅As from interface 1, the (001) interface of In₀.₅Ga₀.₅As under InP (at As100, which was bonded to three In and one Ga)", "note": "A cell of twice the area moves HSE06's energy of charge −2 by +0.18 eV and −3 by +0.24 eV, so the values aren't converged to better than that.", "HSE06": 1.24, "HISS": 1.42, "TASK": 1.23, "r²SCAN": 0.96}], "agreement": {"margin": 0.05, "HISS against HSE06": {"on_each_member's_sign": {"agree": 4, "disagree": 0}, "on_each_pair's_order": {"agree": 3, "disagree": 0, "too_close_to_tell": 3}, "mean_difference": 0.165, "mean_absolute_difference_as_percent_of_the_mean_size": 16.1, "mean_absolute_difference_in_changes_between_members_as_percent_of_their_mean_size": 6.6}, "TASK against HSE06": {"on_each_member's_sign": {"agree": 4, "disagree": 0}, "on_each_pair's_order": {"agree": 3, "disagree": 0, "too_close_to_tell": 3}, "mean_difference": -0.025, "mean_absolute_difference_as_percent_of_the_mean_size": 2.4, "mean_absolute_difference_in_changes_between_members_as_percent_of_their_mean_size": 11.0}, "r²SCAN against HSE06": {"on_each_member's_sign": {"agree": 4, "disagree": 0}, "on_each_pair's_order": {"agree": 3, "disagree": 0, "too_close_to_tell": 3}, "mean_difference": -0.237, "mean_absolute_difference_as_percent_of_the_mean_size": 23.1, "mean_absolute_difference_in_changes_between_members_as_percent_of_their_mean_size": 20.9}}}, {"quantity": "the formation energy of charge +3, in eV, with atoms exchanged with their elements and the Fermi level at the valence edge of In₀.₅Ga₀.₅As", "methods_and_checks": ["Plane-wave PAW DFT, with waves that fade out about a cutoff of 510 eV and end at 561, the one k-point (¼, ¼, ¼) and 0.01 eV of Gaussian smearing. The meta-GGA r²SCAN and the screened hybrid HSE06 each relaxed all the atoms, at a fixed lattice. Each cell is a periodic stack of 200 to 350 atoms or so, and a charge's images are corrected for in a model of layered dielectrics. Each charge has the lowest form that a search found near that site with the charge kept at the defect. Where a level lies outside the stack's gap, one of its charges is only metastable, and may lie several eV over a form that gives its carrier to the bands. A layer's band edges are calculated apart, in the same functional on a k-mesh, and lined up by the potential at its inner atoms. They are the bulk material's, and lack a thin layer's confinement, though a monolayer's are those of the lone sheet. A crystal's have r²SCAN's shift from spin–orbit coupling, which nothing else has, and a glass's lie in the tails of its bands. Against 10 measured levels of dangling bonds at Si and SiC under SiO₂, HSE06 was 0.58 eV off on average (28% of the gap). That failed our check, as it did no better between like cases than predicting no change. On Si its +1/0 levels were on average 0.31 eV too low (28%), and its 0/−1 levels 0.13 eV too high (12%). On SiC those of a C adatom over a second-layer C, which may not be the measured centre, were 2.01 eV too high (62%). Against 46 measured levels of main-group defects in bulk crystals, placed in the middle of such stacks' channels, HSE06 gave a value for 43, and was 0.13 eV off on average (7% of the gap). That missed our marks, but beat predicting no change between like cases. Against 24 measured levels of transition metals placed likewise, HSE06 was 0.18 eV off on average (13% of the gap). That passed our check. Against 7 measured valence offsets of heterojunctions, HSE06 was 0.12 eV off on average (23% of their size). That missed our marks, but beat predicting no change between like cases. HSE06's isotropic hyperfine couplings were a median of 22% from 9 measured ones. That missed our marks, but beat predicting no change between like cases."], "members": [{"member": "9.6 Å into the In₀.₅Ga₀.₅As from interface 2, the (001) interface of InP under In₀.₅Ga₀.₅As (at As56, which was bonded to two Ga and two In)", "note": "In HSE06's charge −3 a neighbouring In has moved into the vacant site and left its own, which makes another defect. So a level between such a charge and another joins two different defects. A cell of twice the area moves HSE06's energy of charge −1 by +0.27 eV and −3 by +0.21 eV, so the values aren't converged to better than that.", "HSE06": 2.63, "HISS": 2.51, "r²SCAN": 3.28}, {"member": "6.6 Å into the In₀.₅Ga₀.₅As from interface 1, the (001) interface of In₀.₅Ga₀.₅As under InP (at As68, which was bonded to two Ga and two In)", "note": "In HSE06's charge −3 a neighbouring In has moved into the vacant site and left its own, which makes another defect. So a level between such a charge and another joins two different defects. A cell of twice the area moves HSE06's energy of charge −1 by +0.27 eV and −3 by +0.20 eV, so the values aren't converged to better than that.", "HSE06": 2.64, "HISS": 2.51, "r²SCAN": 3.29}, {"member": "3.7 Å into the In₀.₅Ga₀.₅As from interface 1, the (001) interface of In₀.₅Ga₀.₅As under InP (at As88, which was bonded to two Ga and two In)", "note": "In HSE06's charge −3 a neighbouring In has moved into the vacant site and left its own, which makes another defect. So a level between such a charge and another joins two different defects. A cell of twice the area moves HSE06's energy of charge −1 by +0.27 eV and −3 by +0.20 eV, so the values aren't converged to better than that.", "HSE06": 2.63, "HISS": 2.51, "r²SCAN": 3.29}, {"member": "0.8 Å into the In₀.₅Ga₀.₅As from interface 1, the (001) interface of In₀.₅Ga₀.₅As under InP (at As100, which was bonded to three In and one Ga)", "note": "A cell of twice the area moves HSE06's energy of charge −2 by +0.18 eV and −3 by +0.24 eV, so the values aren't converged to better than that.", "HSE06": 2.74, "HISS": 2.65, "r²SCAN": 3.4}], "agreement": {"margin": 0.05, "all methods": {"on_each_member's_sign": {"agree": 4, "disagree": 0}, "on_each_pair's_order": {"agree": 3, "disagree": 0, "too_close_to_tell": 3}}, "HISS against HSE06": {"on_each_member's_sign": {"agree": 4, "disagree": 0}, "on_each_pair's_order": {"agree": 3, "disagree": 0, "too_close_to_tell": 3}, "mean_difference": -0.115, "mean_absolute_difference_as_percent_of_the_mean_size": 4.3, "mean_absolute_difference_in_changes_between_members_as_percent_of_their_mean_size": 35.3}, "r²SCAN against HSE06": {"on_each_member's_sign": {"agree": 4, "disagree": 0}, "on_each_pair's_order": {"agree": 3, "disagree": 0, "too_close_to_tell": 3}, "mean_difference": 0.655, "mean_absolute_difference_as_percent_of_the_mean_size": 24.6, "mean_absolute_difference_in_changes_between_members_as_percent_of_their_mean_size": 11.8}}}, {"quantity": "the formation energy of charge +2, in eV, with atoms exchanged with their elements and the Fermi level at the valence edge of In₀.₅Ga₀.₅As", "methods_and_checks": ["Plane-wave PAW DFT, with waves that fade out about a cutoff of 510 eV and end at 561, the one k-point (¼, ¼, ¼) and 0.01 eV of Gaussian smearing. The meta-GGA r²SCAN and the screened hybrid HSE06 each relaxed all the atoms, at a fixed lattice. Each cell is a periodic stack of 200 to 350 atoms or so, and a charge's images are corrected for in a model of layered dielectrics. Each charge has the lowest form that a search found near that site with the charge kept at the defect. Where a level lies outside the stack's gap, one of its charges is only metastable, and may lie several eV over a form that gives its carrier to the bands. A layer's band edges are calculated apart, in the same functional on a k-mesh, and lined up by the potential at its inner atoms. They are the bulk material's, and lack a thin layer's confinement, though a monolayer's are those of the lone sheet. A crystal's have r²SCAN's shift from spin–orbit coupling, which nothing else has, and a glass's lie in the tails of its bands. Against 10 measured levels of dangling bonds at Si and SiC under SiO₂, HSE06 was 0.58 eV off on average (28% of the gap). That failed our check, as it did no better between like cases than predicting no change. On Si its +1/0 levels were on average 0.31 eV too low (28%), and its 0/−1 levels 0.13 eV too high (12%). On SiC those of a C adatom over a second-layer C, which may not be the measured centre, were 2.01 eV too high (62%). Against 46 measured levels of main-group defects in bulk crystals, placed in the middle of such stacks' channels, HSE06 gave a value for 43, and was 0.13 eV off on average (7% of the gap). That missed our marks, but beat predicting no change between like cases. Against 24 measured levels of transition metals placed likewise, HSE06 was 0.18 eV off on average (13% of the gap). That passed our check. Against 7 measured valence offsets of heterojunctions, HSE06 was 0.12 eV off on average (23% of their size). That missed our marks, but beat predicting no change between like cases. HSE06's isotropic hyperfine couplings were a median of 22% from 9 measured ones. That missed our marks, but beat predicting no change between like cases."], "members": [{"member": "9.6 Å into the In₀.₅Ga₀.₅As from interface 2, the (001) interface of InP under In₀.₅Ga₀.₅As (at As56, which was bonded to two Ga and two In)", "note": "In HSE06's charge −3 a neighbouring In has moved into the vacant site and left its own, which makes another defect. So a level between such a charge and another joins two different defects. A cell of twice the area moves HSE06's energy of charge −1 by +0.27 eV and −3 by +0.21 eV, so the values aren't converged to better than that.", "HSE06": 2.65, "HISS": 2.7}, {"member": "6.6 Å into the In₀.₅Ga₀.₅As from interface 1, the (001) interface of In₀.₅Ga₀.₅As under InP (at As68, which was bonded to two Ga and two In)", "note": "In HSE06's charge −3 a neighbouring In has moved into the vacant site and left its own, which makes another defect. So a level between such a charge and another joins two different defects. A cell of twice the area moves HSE06's energy of charge −1 by +0.27 eV and −3 by +0.20 eV, so the values aren't converged to better than that.", "HSE06": 2.67, "HISS": 2.72}, {"member": "3.7 Å into the In₀.₅Ga₀.₅As from interface 1, the (001) interface of In₀.₅Ga₀.₅As under InP (at As88, which was bonded to two Ga and two In)", "note": "In HSE06's charge −3 a neighbouring In has moved into the vacant site and left its own, which makes another defect. So a level between such a charge and another joins two different defects. A cell of twice the area moves HSE06's energy of charge −1 by +0.27 eV and −3 by +0.20 eV, so the values aren't converged to better than that.", "HSE06": 2.69, "HISS": 2.74}, {"member": "0.8 Å into the In₀.₅Ga₀.₅As from interface 1, the (001) interface of In₀.₅Ga₀.₅As under InP (at As100, which was bonded to three In and one Ga)", "note": "A cell of twice the area moves HSE06's energy of charge −2 by +0.18 eV and −3 by +0.24 eV, so the values aren't converged to better than that.", "HSE06": 2.7, "HISS": 2.78, "r²SCAN": 3.09}], "agreement": {"margin": 0.05, "all methods": {"on_each_member's_sign": {"agree": 4, "disagree": 0}, "on_each_pair's_order": {"agree": 0, "disagree": 0, "too_close_to_tell": 6}}, "HISS against HSE06": {"on_each_member's_sign": {"agree": 4, "disagree": 0}, "on_each_pair's_order": {"agree": 0, "disagree": 0, "too_close_to_tell": 6}, "mean_difference": 0.0575, "mean_absolute_difference_as_percent_of_the_mean_size": 2.1, "mean_absolute_difference_in_changes_between_members_as_percent_of_their_mean_size": null}}}, {"quantity": "the formation energy of charge +1, in eV, with atoms exchanged with their elements and the Fermi level at the valence edge of In₀.₅Ga₀.₅As", "methods_and_checks": ["Plane-wave PAW DFT, with waves that fade out about a cutoff of 510 eV and end at 561, the one k-point (¼, ¼, ¼) and 0.01 eV of Gaussian smearing. The meta-GGA r²SCAN and the screened hybrid HSE06 each relaxed all the atoms, at a fixed lattice. Each cell is a periodic stack of 200 to 350 atoms or so, and a charge's images are corrected for in a model of layered dielectrics. Each charge has the lowest form that a search found near that site with the charge kept at the defect. Where a level lies outside the stack's gap, one of its charges is only metastable, and may lie several eV over a form that gives its carrier to the bands. A layer's band edges are calculated apart, in the same functional on a k-mesh, and lined up by the potential at its inner atoms. They are the bulk material's, and lack a thin layer's confinement, though a monolayer's are those of the lone sheet. A crystal's have r²SCAN's shift from spin–orbit coupling, which nothing else has, and a glass's lie in the tails of its bands. Against 10 measured levels of dangling bonds at Si and SiC under SiO₂, HSE06 was 0.58 eV off on average (28% of the gap). That failed our check, as it did no better between like cases than predicting no change. On Si its +1/0 levels were on average 0.31 eV too low (28%), and its 0/−1 levels 0.13 eV too high (12%). On SiC those of a C adatom over a second-layer C, which may not be the measured centre, were 2.01 eV too high (62%). Against 46 measured levels of main-group defects in bulk crystals, placed in the middle of such stacks' channels, HSE06 gave a value for 43, and was 0.13 eV off on average (7% of the gap). That missed our marks, but beat predicting no change between like cases. Against 24 measured levels of transition metals placed likewise, HSE06 was 0.18 eV off on average (13% of the gap). That passed our check. Against 7 measured valence offsets of heterojunctions, HSE06 was 0.12 eV off on average (23% of their size). That missed our marks, but beat predicting no change between like cases. HSE06's isotropic hyperfine couplings were a median of 22% from 9 measured ones. That missed our marks, but beat predicting no change between like cases."], "members": [{"member": "9.6 Å into the In₀.₅Ga₀.₅As from interface 2, the (001) interface of InP under In₀.₅Ga₀.₅As (at As56, which was bonded to two Ga and two In)", "note": "In HSE06's charge −3 a neighbouring In has moved into the vacant site and left its own, which makes another defect. So a level between such a charge and another joins two different defects. A cell of twice the area moves HSE06's energy of charge −1 by +0.27 eV and −3 by +0.21 eV, so the values aren't converged to better than that.", "HSE06": 2.1, "HISS": 2.33, "r²SCAN": 2.28}, {"member": "6.6 Å into the In₀.₅Ga₀.₅As from interface 1, the (001) interface of In₀.₅Ga₀.₅As under InP (at As68, which was bonded to two Ga and two In)", "note": "In HSE06's charge −3 a neighbouring In has moved into the vacant site and left its own, which makes another defect. So a level between such a charge and another joins two different defects. A cell of twice the area moves HSE06's energy of charge −1 by +0.27 eV and −3 by +0.20 eV, so the values aren't converged to better than that.", "HSE06": 2.12, "HISS": 2.35, "r²SCAN": 2.3}, {"member": "3.7 Å into the In₀.₅Ga₀.₅As from interface 1, the (001) interface of In₀.₅Ga₀.₅As under InP (at As88, which was bonded to two Ga and two In)", "note": "In HSE06's charge −3 a neighbouring In has moved into the vacant site and left its own, which makes another defect. So a level between such a charge and another joins two different defects. A cell of twice the area moves HSE06's energy of charge −1 by +0.27 eV and −3 by +0.20 eV, so the values aren't converged to better than that.", "HSE06": 2.15, "HISS": 2.39, "r²SCAN": 2.33}, {"member": "0.8 Å into the In₀.₅Ga₀.₅As from interface 1, the (001) interface of In₀.₅Ga₀.₅As under InP (at As100, which was bonded to three In and one Ga)", "note": "A cell of twice the area moves HSE06's energy of charge −2 by +0.18 eV and −3 by +0.24 eV, so the values aren't converged to better than that.", "HSE06": 2.2, "HISS": 2.51, "r²SCAN": 2.36}], "agreement": {"margin": 0.05, "all methods": {"on_each_member's_sign": {"agree": 4, "disagree": 0}, "on_each_pair's_order": {"agree": 2, "disagree": 0, "too_close_to_tell": 4}}, "HISS against HSE06": {"on_each_member's_sign": {"agree": 4, "disagree": 0}, "on_each_pair's_order": {"agree": 2, "disagree": 0, "too_close_to_tell": 4}, "mean_difference": 0.252, "mean_absolute_difference_as_percent_of_the_mean_size": 11.8, "mean_absolute_difference_in_changes_between_members_as_percent_of_their_mean_size": 75.8}, "r²SCAN against HSE06": {"on_each_member's_sign": {"agree": 4, "disagree": 0}, "on_each_pair's_order": {"agree": 2, "disagree": 0, "too_close_to_tell": 4}, "mean_difference": 0.175, "mean_absolute_difference_as_percent_of_the_mean_size": 8.2, "mean_absolute_difference_in_changes_between_members_as_percent_of_their_mean_size": 18.2}}}, {"quantity": "the formation energy of charge 0, in eV, with atoms exchanged with their elements", "methods_and_checks": ["Plane-wave PAW DFT, with waves that fade out about a cutoff of 510 eV and end at 561, the one k-point (¼, ¼, ¼) and 0.01 eV of Gaussian smearing. The meta-GGA r²SCAN and the screened hybrid HSE06 each relaxed all the atoms, at a fixed lattice. Each cell is a periodic stack of 200 to 350 atoms or so, and a charge's images are corrected for in a model of layered dielectrics. Each charge has the lowest form that a search found near that site with the charge kept at the defect. Where a level lies outside the stack's gap, one of its charges is only metastable, and may lie several eV over a form that gives its carrier to the bands. A layer's band edges are calculated apart, in the same functional on a k-mesh, and lined up by the potential at its inner atoms. They are the bulk material's, and lack a thin layer's confinement, though a monolayer's are those of the lone sheet. A crystal's have r²SCAN's shift from spin–orbit coupling, which nothing else has, and a glass's lie in the tails of its bands. Against 10 measured levels of dangling bonds at Si and SiC under SiO₂, HSE06 was 0.58 eV off on average (28% of the gap). That failed our check, as it did no better between like cases than predicting no change. On Si its +1/0 levels were on average 0.31 eV too low (28%), and its 0/−1 levels 0.13 eV too high (12%). On SiC those of a C adatom over a second-layer C, which may not be the measured centre, were 2.01 eV too high (62%). Against 46 measured levels of main-group defects in bulk crystals, placed in the middle of such stacks' channels, HSE06 gave a value for 43, and was 0.13 eV off on average (7% of the gap). That missed our marks, but beat predicting no change between like cases. Against 24 measured levels of transition metals placed likewise, HSE06 was 0.18 eV off on average (13% of the gap). That passed our check. Against 7 measured valence offsets of heterojunctions, HSE06 was 0.12 eV off on average (23% of their size). That missed our marks, but beat predicting no change between like cases. HSE06's isotropic hyperfine couplings were a median of 22% from 9 measured ones. That missed our marks, but beat predicting no change between like cases."], "members": [{"member": "9.6 Å into the In₀.₅Ga₀.₅As from interface 2, the (001) interface of InP under In₀.₅Ga₀.₅As (at As56, which was bonded to two Ga and two In)", "note": "In HSE06's charge −3 a neighbouring In has moved into the vacant site and left its own, which makes another defect. So a level between such a charge and another joins two different defects. A cell of twice the area moves HSE06's energy of charge −1 by +0.27 eV and −3 by +0.21 eV, so the values aren't converged to better than that.", "HSE06": 2.88, "HISS": 3.33, "r²SCAN": 2.79}, {"member": "6.6 Å into the In₀.₅Ga₀.₅As from interface 1, the (001) interface of In₀.₅Ga₀.₅As under InP (at As68, which was bonded to two Ga and two In)", "note": "In HSE06's charge −3 a neighbouring In has moved into the vacant site and left its own, which makes another defect. So a level between such a charge and another joins two different defects. A cell of twice the area moves HSE06's energy of charge −1 by +0.27 eV and −3 by +0.20 eV, so the values aren't converged to better than that.", "HSE06": 2.9, "HISS": 3.35, "r²SCAN": 2.82}, {"member": "3.7 Å into the In₀.₅Ga₀.₅As from interface 1, the (001) interface of In₀.₅Ga₀.₅As under InP (at As88, which was bonded to two Ga and two In)", "note": "In HSE06's charge −3 a neighbouring In has moved into the vacant site and left its own, which makes another defect. So a level between such a charge and another joins two different defects. A cell of twice the area moves HSE06's energy of charge −1 by +0.27 eV and −3 by +0.20 eV, so the values aren't converged to better than that.", "HSE06": 2.94, "HISS": 3.39, "r²SCAN": 2.85}, {"member": "0.8 Å into the In₀.₅Ga₀.₅As from interface 1, the (001) interface of In₀.₅Ga₀.₅As under InP (at As100, which was bonded to three In and one Ga)", "note": "A cell of twice the area moves HSE06's energy of charge −2 by +0.18 eV and −3 by +0.24 eV, so the values aren't converged to better than that.", "HSE06": 2.89, "HISS": 3.38, "r²SCAN": 2.8}], "agreement": {"margin": 0.05, "all methods": {"on_each_member's_sign": {"agree": 4, "disagree": 0}, "on_each_pair's_order": {"agree": 1, "disagree": 0, "too_close_to_tell": 5}}, "HISS against HSE06": {"on_each_member's_sign": {"agree": 4, "disagree": 0}, "on_each_pair's_order": {"agree": 1, "disagree": 0, "too_close_to_tell": 5}, "mean_difference": 0.46, "mean_absolute_difference_as_percent_of_the_mean_size": 15.8, "mean_absolute_difference_in_changes_between_members_as_percent_of_their_mean_size": null}, "r²SCAN against HSE06": {"on_each_member's_sign": {"agree": 4, "disagree": 0}, "on_each_pair's_order": {"agree": 1, "disagree": 0, "too_close_to_tell": 5}, "mean_difference": -0.0875, "mean_absolute_difference_as_percent_of_the_mean_size": 3.0, "mean_absolute_difference_in_changes_between_members_as_percent_of_their_mean_size": null}}}, {"quantity": "the formation energy of charge −1, in eV, with atoms exchanged with their elements and the Fermi level at the valence edge of In₀.₅Ga₀.₅As", "methods_and_checks": ["Plane-wave PAW DFT, with waves that fade out about a cutoff of 510 eV and end at 561, the one k-point (¼, ¼, ¼) and 0.01 eV of Gaussian smearing. The meta-GGA r²SCAN and the screened hybrid HSE06 each relaxed all the atoms, at a fixed lattice. Each cell is a periodic stack of 200 to 350 atoms or so, and a charge's images are corrected for in a model of layered dielectrics. Each charge has the lowest form that a search found near that site with the charge kept at the defect. Where a level lies outside the stack's gap, one of its charges is only metastable, and may lie several eV over a form that gives its carrier to the bands. A layer's band edges are calculated apart, in the same functional on a k-mesh, and lined up by the potential at its inner atoms. They are the bulk material's, and lack a thin layer's confinement, though a monolayer's are those of the lone sheet. A crystal's have r²SCAN's shift from spin–orbit coupling, which nothing else has, and a glass's lie in the tails of its bands. Against 10 measured levels of dangling bonds at Si and SiC under SiO₂, HSE06 was 0.58 eV off on average (28% of the gap). That failed our check, as it did no better between like cases than predicting no change. On Si its +1/0 levels were on average 0.31 eV too low (28%), and its 0/−1 levels 0.13 eV too high (12%). On SiC those of a C adatom over a second-layer C, which may not be the measured centre, were 2.01 eV too high (62%). Against 46 measured levels of main-group defects in bulk crystals, placed in the middle of such stacks' channels, HSE06 gave a value for 43, and was 0.13 eV off on average (7% of the gap). That missed our marks, but beat predicting no change between like cases. Against 24 measured levels of transition metals placed likewise, HSE06 was 0.18 eV off on average (13% of the gap). That passed our check. Against 7 measured valence offsets of heterojunctions, HSE06 was 0.12 eV off on average (23% of their size). That missed our marks, but beat predicting no change between like cases. HSE06's isotropic hyperfine couplings were a median of 22% from 9 measured ones. That missed our marks, but beat predicting no change between like cases."], "members": [{"member": "9.6 Å into the In₀.₅Ga₀.₅As from interface 2, the (001) interface of InP under In₀.₅Ga₀.₅As (at As56, which was bonded to two Ga and two In)", "note": "In HSE06's charge −3 a neighbouring In has moved into the vacant site and left its own, which makes another defect. So a level between such a charge and another joins two different defects. A cell of twice the area moves HSE06's energy of charge −1 by +0.27 eV and −3 by +0.21 eV, so the values aren't converged to better than that.", "HSE06": 3.56, "HISS": 4.28, "r²SCAN": 3.25}, {"member": "6.6 Å into the In₀.₅Ga₀.₅As from interface 1, the (001) interface of In₀.₅Ga₀.₅As under InP (at As68, which was bonded to two Ga and two In)", "note": "In HSE06's charge −3 a neighbouring In has moved into the vacant site and left its own, which makes another defect. So a level between such a charge and another joins two different defects. A cell of twice the area moves HSE06's energy of charge −1 by +0.27 eV and −3 by +0.20 eV, so the values aren't converged to better than that.", "HSE06": 3.59, "HISS": 4.3, "r²SCAN": 3.27}, {"member": "3.7 Å into the In₀.₅Ga₀.₅As from interface 1, the (001) interface of In₀.₅Ga₀.₅As under InP (at As88, which was bonded to two Ga and two In)", "note": "In HSE06's charge −3 a neighbouring In has moved into the vacant site and left its own, which makes another defect. So a level between such a charge and another joins two different defects. A cell of twice the area moves HSE06's energy of charge −1 by +0.27 eV and −3 by +0.20 eV, so the values aren't converged to better than that.", "HSE06": 3.61, "HISS": 4.33, "r²SCAN": 3.29}, {"member": "0.8 Å into the In₀.₅Ga₀.₅As from interface 1, the (001) interface of In₀.₅Ga₀.₅As under InP (at As100, which was bonded to three In and one Ga)", "note": "A cell of twice the area moves HSE06's energy of charge −2 by +0.18 eV and −3 by +0.24 eV, so the values aren't converged to better than that.", "HSE06": 3.45, "HISS": 4.23, "r²SCAN": 3.14}], "agreement": {"margin": 0.05, "all methods": {"on_each_member's_sign": {"agree": 4, "disagree": 0}, "on_each_pair's_order": {"agree": 2, "disagree": 0, "too_close_to_tell": 4}}, "HISS against HSE06": {"on_each_member's_sign": {"agree": 4, "disagree": 0}, "on_each_pair's_order": {"agree": 2, "disagree": 0, "too_close_to_tell": 4}, "mean_difference": 0.733, "mean_absolute_difference_as_percent_of_the_mean_size": 20.6, "mean_absolute_difference_in_changes_between_members_as_percent_of_their_mean_size": 41.2}, "r²SCAN against HSE06": {"on_each_member's_sign": {"agree": 4, "disagree": 0}, "on_each_pair's_order": {"agree": 3, "disagree": 0, "too_close_to_tell": 3}, "mean_difference": -0.315, "mean_absolute_difference_as_percent_of_the_mean_size": 8.9, "mean_absolute_difference_in_changes_between_members_as_percent_of_their_mean_size": 7.8}}}, {"quantity": "the formation energy of charge −2, in eV, with atoms exchanged with their elements and the Fermi level at the valence edge of In₀.₅Ga₀.₅As", "methods_and_checks": ["Plane-wave PAW DFT, with waves that fade out about a cutoff of 510 eV and end at 561, the one k-point (¼, ¼, ¼) and 0.01 eV of Gaussian smearing. The meta-GGA r²SCAN and the screened hybrid HSE06 each relaxed all the atoms, at a fixed lattice. Each cell is a periodic stack of 200 to 350 atoms or so, and a charge's images are corrected for in a model of layered dielectrics. Each charge has the lowest form that a search found near that site with the charge kept at the defect. Where a level lies outside the stack's gap, one of its charges is only metastable, and may lie several eV over a form that gives its carrier to the bands. A layer's band edges are calculated apart, in the same functional on a k-mesh, and lined up by the potential at its inner atoms. They are the bulk material's, and lack a thin layer's confinement, though a monolayer's are those of the lone sheet. A crystal's have r²SCAN's shift from spin–orbit coupling, which nothing else has, and a glass's lie in the tails of its bands. Against 10 measured levels of dangling bonds at Si and SiC under SiO₂, HSE06 was 0.58 eV off on average (28% of the gap). That failed our check, as it did no better between like cases than predicting no change. On Si its +1/0 levels were on average 0.31 eV too low (28%), and its 0/−1 levels 0.13 eV too high (12%). On SiC those of a C adatom over a second-layer C, which may not be the measured centre, were 2.01 eV too high (62%). Against 46 measured levels of main-group defects in bulk crystals, placed in the middle of such stacks' channels, HSE06 gave a value for 43, and was 0.13 eV off on average (7% of the gap). That missed our marks, but beat predicting no change between like cases. Against 24 measured levels of transition metals placed likewise, HSE06 was 0.18 eV off on average (13% of the gap). That passed our check. Against 7 measured valence offsets of heterojunctions, HSE06 was 0.12 eV off on average (23% of their size). That missed our marks, but beat predicting no change between like cases. HSE06's isotropic hyperfine couplings were a median of 22% from 9 measured ones. That missed our marks, but beat predicting no change between like cases."], "members": [{"member": "9.6 Å into the In₀.₅Ga₀.₅As from interface 2, the (001) interface of InP under In₀.₅Ga₀.₅As (at As56, which was bonded to two Ga and two In)", "note": "In HSE06's charge −3 a neighbouring In has moved into the vacant site and left its own, which makes another defect. So a level between such a charge and another joins two different defects. A cell of twice the area moves HSE06's energy of charge −1 by +0.27 eV and −3 by +0.21 eV, so the values aren't converged to better than that.", "HSE06": 4.72, "HISS": 5.69, "r²SCAN": 4.1}, {"member": "6.6 Å into the In₀.₅Ga₀.₅As from interface 1, the (001) interface of In₀.₅Ga₀.₅As under InP (at As68, which was bonded to two Ga and two In)", "note": "In HSE06's charge −3 a neighbouring In has moved into the vacant site and left its own, which makes another defect. So a level between such a charge and another joins two different defects. A cell of twice the area moves HSE06's energy of charge −1 by +0.27 eV and −3 by +0.20 eV, so the values aren't converged to better than that.", "HSE06": 4.75, "HISS": 5.72, "r²SCAN": 4.14}, {"member": "3.7 Å into the In₀.₅Ga₀.₅As from interface 1, the (001) interface of In₀.₅Ga₀.₅As under InP (at As88, which was bonded to two Ga and two In)", "note": "In HSE06's charge −3 a neighbouring In has moved into the vacant site and left its own, which makes another defect. So a level between such a charge and another joins two different defects. A cell of twice the area moves HSE06's energy of charge −1 by +0.27 eV and −3 by +0.20 eV, so the values aren't converged to better than that.", "HSE06": 4.78, "HISS": 5.76, "r²SCAN": 4.17}, {"member": "0.8 Å into the In₀.₅Ga₀.₅As from interface 1, the (001) interface of In₀.₅Ga₀.₅As under InP (at As100, which was bonded to three In and one Ga)", "note": "A cell of twice the area moves HSE06's energy of charge −2 by +0.18 eV and −3 by +0.24 eV, so the values aren't converged to better than that.", "HSE06": 4.55, "HISS": 5.57, "r²SCAN": 3.98}], "agreement": {"margin": 0.05, "all methods": {"on_each_member's_sign": {"agree": 4, "disagree": 0}, "on_each_pair's_order": {"agree": 4, "disagree": 0, "too_close_to_tell": 2}}, "HISS against HSE06": {"on_each_member's_sign": {"agree": 4, "disagree": 0}, "on_each_pair's_order": {"agree": 4, "disagree": 0, "too_close_to_tell": 2}, "mean_difference": 0.985, "mean_absolute_difference_as_percent_of_the_mean_size": 21.0, "mean_absolute_difference_in_changes_between_members_as_percent_of_their_mean_size": 22.2}, "r²SCAN against HSE06": {"on_each_member's_sign": {"agree": 4, "disagree": 0}, "on_each_pair's_order": {"agree": 4, "disagree": 0, "too_close_to_tell": 2}, "mean_difference": -0.603, "mean_absolute_difference_as_percent_of_the_mean_size": 12.8, "mean_absolute_difference_in_changes_between_members_as_percent_of_their_mean_size": 20.8}}}, {"quantity": "the formation energy of charge −3, in eV, with atoms exchanged with their elements and the Fermi level at the valence edge of In₀.₅Ga₀.₅As", "methods_and_checks": ["Plane-wave PAW DFT, with waves that fade out about a cutoff of 510 eV and end at 561, the one k-point (¼, ¼, ¼) and 0.01 eV of Gaussian smearing. The meta-GGA r²SCAN and the screened hybrid HSE06 each relaxed all the atoms, at a fixed lattice. Each cell is a periodic stack of 200 to 350 atoms or so, and a charge's images are corrected for in a model of layered dielectrics. Each charge has the lowest form that a search found near that site with the charge kept at the defect. Where a level lies outside the stack's gap, one of its charges is only metastable, and may lie several eV over a form that gives its carrier to the bands. A layer's band edges are calculated apart, in the same functional on a k-mesh, and lined up by the potential at its inner atoms. They are the bulk material's, and lack a thin layer's confinement, though a monolayer's are those of the lone sheet. A crystal's have r²SCAN's shift from spin–orbit coupling, which nothing else has, and a glass's lie in the tails of its bands. Against 10 measured levels of dangling bonds at Si and SiC under SiO₂, HSE06 was 0.58 eV off on average (28% of the gap). That failed our check, as it did no better between like cases than predicting no change. On Si its +1/0 levels were on average 0.31 eV too low (28%), and its 0/−1 levels 0.13 eV too high (12%). On SiC those of a C adatom over a second-layer C, which may not be the measured centre, were 2.01 eV too high (62%). Against 46 measured levels of main-group defects in bulk crystals, placed in the middle of such stacks' channels, HSE06 gave a value for 43, and was 0.13 eV off on average (7% of the gap). That missed our marks, but beat predicting no change between like cases. Against 24 measured levels of transition metals placed likewise, HSE06 was 0.18 eV off on average (13% of the gap). That passed our check. Against 7 measured valence offsets of heterojunctions, HSE06 was 0.12 eV off on average (23% of their size). That missed our marks, but beat predicting no change between like cases. HSE06's isotropic hyperfine couplings were a median of 22% from 9 measured ones. That missed our marks, but beat predicting no change between like cases."], "members": [{"member": "9.6 Å into the In₀.₅Ga₀.₅As from interface 2, the (001) interface of InP under In₀.₅Ga₀.₅As (at As56, which was bonded to two Ga and two In)", "note": "In HSE06's charge −3 a neighbouring In has moved into the vacant site and left its own, which makes another defect. So a level between such a charge and another joins two different defects. A cell of twice the area moves HSE06's energy of charge −1 by +0.27 eV and −3 by +0.21 eV, so the values aren't converged to better than that.", "HSE06": 5.67, "HISS": 6.8, "r²SCAN": 4.83}, {"member": "6.6 Å into the In₀.₅Ga₀.₅As from interface 1, the (001) interface of In₀.₅Ga₀.₅As under InP (at As68, which was bonded to two Ga and two In)", "note": "In HSE06's charge −3 a neighbouring In has moved into the vacant site and left its own, which makes another defect. So a level between such a charge and another joins two different defects. A cell of twice the area moves HSE06's energy of charge −1 by +0.27 eV and −3 by +0.20 eV, so the values aren't converged to better than that.", "HSE06": 5.72, "HISS": 6.85, "r²SCAN": 4.89}, {"member": "3.7 Å into the In₀.₅Ga₀.₅As from interface 1, the (001) interface of In₀.₅Ga₀.₅As under InP (at As88, which was bonded to two Ga and two In)", "note": "In HSE06's charge −3 a neighbouring In has moved into the vacant site and left its own, which makes another defect. So a level between such a charge and another joins two different defects. A cell of twice the area moves HSE06's energy of charge −1 by +0.27 eV and −3 by +0.20 eV, so the values aren't converged to better than that.", "HSE06": 5.73, "HISS": 6.86, "r²SCAN": 4.89}, {"member": "0.8 Å into the In₀.₅Ga₀.₅As from interface 1, the (001) interface of In₀.₅Ga₀.₅As under InP (at As100, which was bonded to three In and one Ga)", "note": "A cell of twice the area moves HSE06's energy of charge −2 by +0.18 eV and −3 by +0.24 eV, so the values aren't converged to better than that.", "HSE06": 5.79, "HISS": 7.0, "r²SCAN": 4.93}], "agreement": {"margin": 0.05, "all methods": {"on_each_member's_sign": {"agree": 4, "disagree": 0}, "on_each_pair's_order": {"agree": 2, "disagree": 0, "too_close_to_tell": 4}}, "HISS against HSE06": {"on_each_member's_sign": {"agree": 4, "disagree": 0}, "on_each_pair's_order": {"agree": 4, "disagree": 0, "too_close_to_tell": 2}, "mean_difference": 1.15, "mean_absolute_difference_as_percent_of_the_mean_size": 20.1, "mean_absolute_difference_in_changes_between_members_as_percent_of_their_mean_size": 64.9}, "r²SCAN against HSE06": {"on_each_member's_sign": {"agree": 4, "disagree": 0}, "on_each_pair's_order": {"agree": 2, "disagree": 0, "too_close_to_tell": 4}, "mean_difference": -0.843, "mean_absolute_difference_as_percent_of_the_mean_size": 14.7, "mean_absolute_difference_in_changes_between_members_as_percent_of_their_mean_size": 24.3}}}]}